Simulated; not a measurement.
{"formula": "CaB4Se7", "space_group": "Pmn2_1", "property": "refractive index and optical absorption", "method": {"name": "r²SCAN by independent particles, moved to HSE06's gap, without excitons, local fields, phonons or spin–orbit coupling", "program": "dft", "known_error": "In our tests on 54 crystals with direct gaps over 1.2 eV, it missed the refractive index measured below the gap by 3% on average, while Abbe numbers were about a quarter too high, and absorption near the edge was often only half the measured."}, "notes": ["The onsets share the error of HSE06's gap. In our tests on 150 semiconductors to which it gave 1 to 4 eV, HSE06 missed the measured gap by 0.3 eV on average, and was up to about 1 eV too narrow in ionic ones.", "The remaining notes are on the crystal's structure and ground state.", "The gap in r²SCAN is typically 20 to 30% too narrow, by our tests."], "caution": "Some of these results are doubtful; see the notes after them.", "values": {"refractive_index_at_long_wavelengths": 2.59, "electronic_permittivity": 6.71, "refractive_index_at_589_nm": 2.73, "refractive_index_at_589_nm_by_polarisation": {"along a": 2.75, "along b": 2.7, "along c": 2.74}, "birefringence_at_long_wavelengths": 0.047, "birefringence_at_589_nm": 0.057, "abbe_number": 15, "onset_of_direct_absorption_at_1_per_μm_eV": 3.49, "onset_above_band_gap_eV": 0.32, "onset_of_direct_absorption_at_10_per_μm_eV": 3.87, "direct_absorption_at_589_nm_per_μm": 0, "efficiency_of_an_ideal_solar_cell_0.5_μm_thick_by_direct_absorption_percent": 1.6}, "structure": {"cell": {"a": 14.023, "b": 5.832, "c": 5.645}, "sites": [["Ca", "2a", 0, 0.1398, 0], ["B", "4b", 0.1236, 0.6678, 0.314], ["B", "4b", 0.2481, 0.1718, 0.3305], ["Se", "2a", 0, 0.8234, 0.4359], ["Se", "4b", 0.1235, 0.7125, -0.0484], ["Se", "4b", 0.1229, 0.3299, 0.414], ["Se", "4b", 0.2434, 0.8333, 0.4508]], "relaxed_in": "r²SCAN", "starting_structure": "a guess, made by putting other elements into a known structure and scaling its cell"}, "ground_state": {"method": "r²SCAN", "program": "dft", "energy_above_hull_meV_per_atom": 83, "magnetic_order": "none"}, "notes_on_the_results": {"notes": ["Every transition is moved up by 0.53 eV, which makes the least direct gap 3.18 eV, as in HSE06. That is also its band gap, to within 0.02 eV.", "The transition across r²SCAN's least direct gap, at Γ, is weak: its Kane energy 2|p|²/m is 0.03 eV, as a mean over polarisations (0.00 along a, 0.00 along b and 0.10 along c). The first transition at that point whose mean Kane energy is 1 eV or more lies 1.17 eV higher.", "Direct absorption that is under 1 per μm, but can still matter in a thick piece, begins at the least direct gap of 3.18 eV.", "Some polarisation reaches 1 per μm at 3.44 eV, and at 3.52 eV all of them do, a spread of 0.08 eV. By axis, it is first reached at 3.44 eV along a, 3.52 eV along b and 3.46 eV along c.", "Up to 10 eV, the mean ε₂, smoothed by 0.1 eV, has a peak of 12 at 6.2 eV.", "Sunlight (AM1.5G) offers 1.2 mA/cm² above the band gap of 3.16 eV, of which a film 500 nm thick on a mirror, with no reflection at its front, absorbs 0.6. With only the radiative loss of a perfect absorber with that gap, a film's efficiency would be 1.6%.", "Spin–orbit coupling, which is left out, narrows the band gap by 0.10 eV, and may move the onsets by as much.", "The remaining notes are on the crystal's structure and ground state.", "The crystal's relaxation moved far from the starting structure."]}, "run_times": {"this_property": ["HSE06 single point with band energies (24 atoms, 24 k-points, bands at 8 k-points): 43 s on 32 vCPUs (AMD EPYC).", "r²SCAN single point with independent-particle optics (24 atoms, 40 k-points, 20-point k-mesh for the optics, 234 bands, k·p interpolation between the k-points): 3.0 min on 4 vCPUs (AMD EPYC).", "r²SCAN single point with independent-particle optics (24 atoms, 40 k-points, 1 k-point for the optics, 53 empty bands): 72 s on 4 vCPUs (AMD EPYC).", "Together these used 40 vCPU-minutes."]}}